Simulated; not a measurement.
{"formula": "BaMgGaSn2", "space_group": "I-4m2", "property": "plasma frequency and Fermi velocity", "method": {"name": "r²SCAN", "program": "The DFT code and BoltzTraP2 26.3.1", "known_error": "In our tests on 28 metals, its plasma frequencies missed the measured ones by 13% in the median and were mostly too high, most of all in the magnets Fe and FeSn, at 1.7 and 2.6 times the measured."}, "notes": ["BoltzTraP2 interpolated the bands from 338 irreducible k-points. The sums over the Fermi surface are at 300 K, without spin–orbit coupling. The plasma frequency is Drude's, unscreened. All electrons are taken to have one mean free path λ, which isn't calculated. Correlations that make electrons heavier are left out.", "The remaining notes are on the crystal's structure and ground state.", "r²SCAN puts grey tin, the reference for Sn, about 0.1 eV per atom too far below white tin, the metal (against the real difference in Mehl et al., arXiv:2010.07168). So a metal's formation energy can be about 0.1 eV too high for each Sn atom, as our fit to measured intermetallics also finds, with a wide scatter. That changes its energy above the hull only where elemental Sn is a competing phase."], "structure": {"cell": {"a": 4.77, "c": 12.584}, "sites": [["Ba", "2a", 0, 0, 0], ["Mg", "2c", 0, 0.5, 0.25], ["Ga", "2d", 0, 0.5, 0.75], ["Sn", "4e", 0, 0, 0.3793]], "relaxed_in": "r²SCAN", "starting_structure": "a calculated one from the Alexandria database"}, "values": {"plasma_frequency_eV": 3.95, "rms_fermi_velocity_1e5_m_per_s": 6.0, "resistivity_times_mean_free_path_1e-16_ohm_m2": 20.1, "lowest_plasma_frequency_eV": 3.25, "highest_plasma_frequency_eV": 5.08, "resistivity_times_mean_free_path_along_best_axis_1e-16_ohm_m2": 12.3, "resistivity_times_mean_free_path_along_worst_axis_1e-16_ohm_m2": 29.3}, "ground_state": {"method": "r²SCAN", "program": "dft", "energy_above_hull_meV_per_atom": 64, "magnetic_order": "none"}, "notes_on_the_results": {"notes": ["The plasma frequency is 3.25 eV in the ab plane and 5.08 along c, with a root mean square of 3.95. On their own k-mesh, these sums have 0.48 states per eV and atom at the Fermi level.", "The resistivity times λ is 29.3 × 10⁻¹⁶ Ω m² in the ab plane and 12.3 along c, with a harmonic mean of 20.1."]}, "run_times": {"this_property": ["r²SCAN single point with band energies, 2 runs (5 atoms, 288 k-points): 13 s (bands at 60 k-points) and 16 s (bands at 153 k-points) on 4 vCPUs (AMD EPYC).", "r²SCAN single point with band energies, 3 runs (5 atoms, 288 k-points): from 6 s (bands at 320 k-points) to 10 s (bands at 338 k-points) on 16 vCPUs, summing to 25 s.", "BoltzTraP2, band interpolation and Boltzmann transport, 3 runs (5 atoms, 4 bands): from 4 s (153 irreducible k-points) to 7 s (338 irreducible k-points) on 4 vCPUs (AMD EPYC), summing to 16 s.", "Together these used 9.7 vCPU-minutes."]}}